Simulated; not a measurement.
{"series": "Permittivity and gap: perovskite SrZrO₃ with 2 M for Sr in 8 formula units, with its cations in a quasi-random order, stress-free", "what_changes": "M", "about": "These values are gathered from the members' own records, and the series may have further members that aren't given here. A pair of members is compared in the methods that have both. The methods disagree on it if two put it in opposite orders, each by more than any stated margin, and it's otherwise too close to tell if one is within that margin. Signs are counted likewise. A percentage is null where the mean size is within the margin. Agreement between methods doesn't show that they're right.", "quantities": [{"quantity": "1000 over the mean static permittivity", "methods_and_checks": ["DFT in VASP at 0 K, in small ordered cells, from structures that the learned potential PET-MAD proposed. Each functional has its own relaxations. A ferroelectric cell's permittivity is that of one frozen domain. So a dopant or strain that makes it more polar can lower it here, and yet raise it at room temperature, by bringing the Curie point nearer. No such permittivity has a check against measurements. Of the checks against measurements that bear on such cells, r²SCAN+rVV10 passed 2 and missed 1, as the members' records say. It missed the check of changes with doping and alloying. A doped cell is one arrangement in one shape of cell, either of which can decide the sign of a change."], "members": [{"member": "Ba", "note": "As the cell repeats, its added Ba atoms form endless rows of sites under 4 Å apart.", "r²SCAN+rVV10": 26.4, "PBEsol": 24.2, "LDA": 27.3}, {"member": "Ca", "note": "As the cell repeats, its added Ca atoms form endless rows of sites under 4 Å apart.", "r²SCAN+rVV10": 28.7, "PBEsol": 26.2, "LDA": 29.8}], "agreement": {"margin": 0.4, "all methods": {"on_each_member's_sign": {"agree": 2, "disagree": 0}, "on_each_pair's_order": {"agree": 1, "disagree": 0}}, "PBEsol against r²SCAN+rVV10": {"on_each_member's_sign": {"agree": 2, "disagree": 0}, "on_each_pair's_order": {"agree": 1, "disagree": 0}, "mean_difference": -2.35, "mean_absolute_difference_as_percent_of_the_mean_size": 8.5, "mean_absolute_difference_in_changes_between_members_as_percent_of_their_mean_size": 13.0}, "LDA against r²SCAN+rVV10": {"on_each_member's_sign": {"agree": 2, "disagree": 0}, "on_each_pair's_order": {"agree": 1, "disagree": 0}, "mean_difference": 1.0, "mean_absolute_difference_as_percent_of_the_mean_size": 3.6, "mean_absolute_difference_in_changes_between_members_as_percent_of_their_mean_size": 8.7}}}, {"quantity": "the permittivity between fields of ±1 MV/cm along the most polarisable axis", "methods_and_checks": ["DFT in VASP at 0 K, in small ordered cells, from structures that the learned potential PET-MAD proposed. Each functional has its own relaxations. For such cells it has no check against measurements. A doped cell is one arrangement in one shape of cell, either of which can decide the sign of a change."], "members": [{"member": "Ba", "note": "As the cell repeats, its added Ba atoms form endless rows of sites under 4 Å apart.", "r²SCAN+rVV10": 40.5, "PBEsol": 44.1, "LDA": 38.3}, {"member": "Ca", "note": "As the cell repeats, its added Ca atoms form endless rows of sites under 4 Å apart.", "r²SCAN+rVV10": 38.6, "PBEsol": 42.7, "LDA": 38.9}], "agreement": {"margin": 1.2, "all methods": {"on_each_member's_sign": {"agree": 2, "disagree": 0}, "on_each_pair's_order": {"agree": 0, "disagree": 0, "too_close_to_tell": 1}}, "PBEsol against r²SCAN+rVV10": {"on_each_member's_sign": {"agree": 2, "disagree": 0}, "on_each_pair's_order": {"agree": 1, "disagree": 0}, "mean_difference": 3.85, "mean_absolute_difference_as_percent_of_the_mean_size": 9.7, "mean_absolute_difference_in_changes_between_members_as_percent_of_their_mean_size": 26.3}, "LDA against r²SCAN+rVV10": {"on_each_member's_sign": {"agree": 2, "disagree": 0}, "on_each_pair's_order": {"agree": 0, "disagree": 0, "too_close_to_tell": 1}, "mean_difference": -0.95, "mean_absolute_difference_as_percent_of_the_mean_size": 3.2, "mean_absolute_difference_in_changes_between_members_as_percent_of_their_mean_size": 131.6}}}, {"quantity": "the gap, in eV", "methods_and_checks": ["DFT in VASP at 0 K, in small ordered cells, from structures that the learned potential PET-MAD proposed. Each functional has its own relaxations, but for the hybrids and any G₀W₀, which are on the r²SCAN+rVV10 structures. Of the checks against measurements that bear on such cells, HSE06 passed 1 and missed none, as the members' records say. A doped cell is one arrangement in one shape of cell, either of which can decide the sign of a change."], "members": [{"member": "Ba", "note": "As the cell repeats, its added Ba atoms form endless rows of sites under 4 Å apart.", "r²SCAN+rVV10": 4.11, "PBEsol": 3.57, "LDA": 3.6, "HSE06": 5.15, "dielectric-dependent hybrid": 5.55}, {"member": "Ca", "note": "As the cell repeats, its added Ca atoms form endless rows of sites under 4 Å apart.", "r²SCAN+rVV10": 4.36, "PBEsol": 3.82, "LDA": 3.85, "HSE06": 5.43, "dielectric-dependent hybrid": 5.85}], "agreement": {"margin": 0.02, "all methods": {"on_each_member's_sign": {"agree": 2, "disagree": 0}, "on_each_pair's_order": {"agree": 1, "disagree": 0}}, "PBEsol against r²SCAN+rVV10": {"on_each_member's_sign": {"agree": 2, "disagree": 0}, "on_each_pair's_order": {"agree": 1, "disagree": 0}, "mean_difference": -0.54, "mean_absolute_difference_as_percent_of_the_mean_size": 12.8, "mean_absolute_difference_in_changes_between_members_as_percent_of_their_mean_size": 0.0}, "LDA against r²SCAN+rVV10": {"on_each_member's_sign": {"agree": 2, "disagree": 0}, "on_each_pair's_order": {"agree": 1, "disagree": 0}, "mean_difference": -0.51, "mean_absolute_difference_as_percent_of_the_mean_size": 12.0, "mean_absolute_difference_in_changes_between_members_as_percent_of_their_mean_size": 0.0}, "HSE06 against r²SCAN+rVV10": {"on_each_member's_sign": {"agree": 2, "disagree": 0}, "on_each_pair's_order": {"agree": 1, "disagree": 0}, "mean_difference": 1.05, "mean_absolute_difference_as_percent_of_the_mean_size": 24.9, "mean_absolute_difference_in_changes_between_members_as_percent_of_their_mean_size": 12.0}, "dielectric-dependent hybrid against r²SCAN+rVV10": {"on_each_member's_sign": {"agree": 2, "disagree": 0}, "on_each_pair's_order": {"agree": 1, "disagree": 0}, "mean_difference": 1.46, "mean_absolute_difference_as_percent_of_the_mean_size": 34.6, "mean_absolute_difference_in_changes_between_members_as_percent_of_their_mean_size": 20.0}}}]}